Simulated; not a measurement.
{"series": "Wet etching by acetic acid, with 3 further water molecules: M(OH)₂(H₂O)–NHM(OH)₂(H₂O)", "what_changes": "the element M", "about": "These values are gathered from the members' own records, and the series may have further members that aren't given here. A pair of members is compared in the methods that have both. The methods disagree on it if two put it in opposite orders, each by more than any stated margin, and it's otherwise too close to tell if one is within that margin. Signs are counted likewise. A percentage is null where the mean size is within the margin. Agreement between methods doesn't show that they're right.", "quantities": [{"quantity": "the free-energy barrier at 25 °C, in kJ/mol, as the largest rise from the separate reactants, their complex or an intermediate", "methods_and_checks": ["Each cluster is a free molecule, whose name gives the bond that breaks after a dash, or as atoms 1 and 2 of its SMILES, and one step's rate isn't a film's etch rate. The functionals' values are def2-TZVPD single points by PySCF 2.15.1, in SMD water unless another continuum is named, on B3LYP-D4's structures, which a learned potential proposed, and with B3LYP-D4's vibrations. Any CCSD(T) is Psi4 1.11's DLPNO, with MP2's correction to the basis limit and ωB97M-V's solvation. The separate reactants are the cluster alone, and the etchant with its waters, each at 1 mol/L but for water, which is pure. Every method's barrier is along the path whose top is the lowest found by ωB97M-V, though it may start from a minimum beside that path, and every method's highest free energy is on that same path, which needn't be the lowest by the other methods. These calculations missed their check against measurements. ωB97M-V's barriers are 13 kJ/mol (17%) off on average for molecules in water, and order 49 of 53 clearly different pairs rightly, but its differences are about as far off as the measured ones are large. Against films' etch rates it's 27 kJ/mol (30%) off for Si, Ge and their compounds, and 44 (54%) too low for metals' oxides. It orders only 24 of 35 clear pairs of films rightly, and wrongly makes nitride faster than silica in dilute HF, and Ge slower than Si in H₂O₂.", "A metal starts with at most four neighbours here, fewer than it has in many solids, and so may react far more easily than its film. Its levels include its uptake of water, which is taken to be fast, so they aren't like for like with a nonmetal's. It can take up only the case's own few waters, which it shares with any second metal, so it may still have too few."], "members": [{"member": "Al(OH)₂(H₂O)–NHAl(OH)₂(H₂O)", "note": "Binding first. The cluster's form has NH₂(Al)(Al) and OH(Al) in place of the named form's NH(Al)(Al) and OH₂(Al), since none was found that is clearly lower by ωB97M-V. Its record lists a doubt.", "ωB97M-V": 48.5, "PBE0-D3(BJ)": 48.3, "r²SCAN-D4": 48.7, "LC-ωPBE-D3(BJ)": 53.3, "ωB97M-V in C-PCM": 52.1}, {"member": "Ga(OH)₂(H₂O)–NHGa(OH)₂(H₂O)", "note": "Binding first. The cluster's form has NH₂(Ga)(Ga) and OH(Ga) in place of the named form's NH(Ga)(Ga) and OH₂(Ga), since none was found that is clearly lower by ωB97M-V.", "ωB97M-V": 54.3, "PBE0-D3(BJ)": 52.5, "r²SCAN-D4": 53.5, "LC-ωPBE-D3(BJ)": 58.1, "ωB97M-V in C-PCM": 54.2}], "agreement": {"margin": 4.0, "all methods": {"on_each_member's_sign": {"agree": 2, "disagree": 0}, "on_each_pair's_order": {"agree": 0, "disagree": 0, "too_close_to_tell": 1}}, "PBE0-D3(BJ) against ωB97M-V": {"on_each_member's_sign": {"agree": 2, "disagree": 0}, "on_each_pair's_order": {"agree": 1, "disagree": 0}, "mean_difference": -1.0, "mean_absolute_difference_as_percent_of_the_mean_size": 1.9, "mean_absolute_difference_in_changes_between_members_as_percent_of_their_mean_size": 27.6}, "r²SCAN-D4 against ωB97M-V": {"on_each_member's_sign": {"agree": 2, "disagree": 0}, "on_each_pair's_order": {"agree": 1, "disagree": 0}, "mean_difference": -0.3, "mean_absolute_difference_as_percent_of_the_mean_size": 1.0, "mean_absolute_difference_in_changes_between_members_as_percent_of_their_mean_size": 17.2}, "LC-ωPBE-D3(BJ) against ωB97M-V": {"on_each_member's_sign": {"agree": 2, "disagree": 0}, "on_each_pair's_order": {"agree": 1, "disagree": 0}, "mean_difference": 4.3, "mean_absolute_difference_as_percent_of_the_mean_size": 8.4, "mean_absolute_difference_in_changes_between_members_as_percent_of_their_mean_size": 17.2}, "ωB97M-V in C-PCM against ωB97M-V": {"on_each_member's_sign": {"agree": 2, "disagree": 0}, "on_each_pair's_order": {"agree": 0, "disagree": 0, "too_close_to_tell": 1}, "mean_difference": 1.75, "mean_absolute_difference_as_percent_of_the_mean_size": 3.6, "mean_absolute_difference_in_changes_between_members_as_percent_of_their_mean_size": 63.8}}}, {"quantity": "the path's highest free energy above the separate reactants at 25 °C, in kJ/mol", "methods_and_checks": ["Each cluster is a free molecule, whose name gives the bond that breaks after a dash, or as atoms 1 and 2 of its SMILES, and one step's rate isn't a film's etch rate. The functionals' values are def2-TZVPD single points by PySCF 2.15.1, in SMD water unless another continuum is named, on B3LYP-D4's structures, which a learned potential proposed, and with B3LYP-D4's vibrations. Any CCSD(T) is Psi4 1.11's DLPNO, with MP2's correction to the basis limit and ωB97M-V's solvation. The separate reactants are the cluster alone, and the etchant with its waters, each at 1 mol/L but for water, which is pure. Every method's barrier is along the path whose top is the lowest found by ωB97M-V, though it may start from a minimum beside that path, and every method's highest free energy is on that same path, which needn't be the lowest by the other methods. These calculations missed their check against measurements. ωB97M-V's barriers are 13 kJ/mol (17%) off on average for molecules in water, and order 49 of 53 clearly different pairs rightly, but its differences are about as far off as the measured ones are large. Against films' etch rates it's 27 kJ/mol (30%) off for Si, Ge and their compounds, and 44 (54%) too low for metals' oxides. It orders only 24 of 35 clear pairs of films rightly, and wrongly makes nitride faster than silica in dilute HF, and Ge slower than Si in H₂O₂.", "A metal starts with at most four neighbours here, fewer than it has in many solids, and so may react far more easily than its film. Its levels include its uptake of water, which is taken to be fast, so they aren't like for like with a nonmetal's. It can take up only the case's own few waters, which it shares with any second metal, so it may still have too few."], "members": [{"member": "Al(OH)₂(H₂O)–NHAl(OH)₂(H₂O)", "ωB97M-V": 19.0, "PBE0-D3(BJ)": 27.4, "r²SCAN-D4": 14.3, "LC-ωPBE-D3(BJ)": 27.5, "ωB97M-V in C-PCM": 14.6}, {"member": "Ga(OH)₂(H₂O)–NHGa(OH)₂(H₂O)", "ωB97M-V": 33.5, "PBE0-D3(BJ)": 30.6, "r²SCAN-D4": 23.6, "LC-ωPBE-D3(BJ)": 40.8, "ωB97M-V in C-PCM": 26.2}], "agreement": {"margin": 4.0, "all methods": {"on_each_member's_sign": {"agree": 2, "disagree": 0}, "on_each_pair's_order": {"agree": 0, "disagree": 0, "too_close_to_tell": 1}}, "PBE0-D3(BJ) against ωB97M-V": {"on_each_member's_sign": {"agree": 2, "disagree": 0}, "on_each_pair's_order": {"agree": 0, "disagree": 0, "too_close_to_tell": 1}, "mean_difference": 2.75, "mean_absolute_difference_as_percent_of_the_mean_size": 21.5, "mean_absolute_difference_in_changes_between_members_as_percent_of_their_mean_size": 77.9}, "r²SCAN-D4 against ωB97M-V": {"on_each_member's_sign": {"agree": 2, "disagree": 0}, "on_each_pair's_order": {"agree": 1, "disagree": 0}, "mean_difference": -7.3, "mean_absolute_difference_as_percent_of_the_mean_size": 27.8, "mean_absolute_difference_in_changes_between_members_as_percent_of_their_mean_size": 35.9}, "LC-ωPBE-D3(BJ) against ωB97M-V": {"on_each_member's_sign": {"agree": 2, "disagree": 0}, "on_each_pair's_order": {"agree": 1, "disagree": 0}, "mean_difference": 7.9, "mean_absolute_difference_as_percent_of_the_mean_size": 30.1, "mean_absolute_difference_in_changes_between_members_as_percent_of_their_mean_size": 8.3}, "ωB97M-V in C-PCM against ωB97M-V": {"on_each_member's_sign": {"agree": 2, "disagree": 0}, "on_each_pair's_order": {"agree": 1, "disagree": 0}, "mean_difference": -5.85, "mean_absolute_difference_as_percent_of_the_mean_size": 22.3, "mean_absolute_difference_in_changes_between_members_as_percent_of_their_mean_size": 20.0}}}, {"quantity": "the free energy of the whole reaction with the neutral reagent, between separate molecules with no explicit water at 25 °C, in kJ/mol", "methods_and_checks": ["Each cluster is a free molecule, whose name gives the bond that breaks after a dash, or as atoms 1 and 2 of its SMILES, and one step's rate isn't a film's etch rate. The functionals' values are def2-TZVPD single points by PySCF 2.15.1, in SMD water unless another continuum is named, on B3LYP-D4's structures, which a learned potential proposed, and with B3LYP-D4's vibrations. Any CCSD(T) is Psi4 1.11's DLPNO, with MP2's correction to the basis limit and ωB97M-V's solvation. The separate reactants are the cluster alone, and the etchant with its waters, each at 1 mol/L but for water, which is pure.", "Against eight measured equilibria, ωB97M-V's net reactions are 28 kJ/mol (109%) too favourable for the four in which HF replaces a borate's OH, and 6 (47%) off on average for the rest."], "members": [{"member": "Al(OH)₂(H₂O)–NHAl(OH)₂(H₂O)", "note": "The form of [OH][Al]([OH])(<-[OH2])[NH][Al]([OH])([OH])<-[OH2] that is used has NH₂(Al)(Al) and OH(Al) in place of the named form's NH(Al)(Al) and OH₂(Al), since none was found that is clearly lower by ωB97M-V. The form of [NH2][Al]([OH])([OH])<-[OH2] that is used has NH₃(Al) and OH(Al) in place of the named form's NH₂(Al) and OH₂(Al), since none was found that is clearly lower by ωB97M-V.", "ωB97M-V": -44.5, "PBE0-D3(BJ)": -40.1, "r²SCAN-D4": -44.0, "LC-ωPBE-D3(BJ)": -40.6, "CCSD(T)": -45.8, "ωB97M-V in C-PCM": -44.2}, {"member": "Ga(OH)₂(H₂O)–NHGa(OH)₂(H₂O)", "note": "The form of [OH][Ga]([OH])(<-[OH2])[NH][Ga]([OH])([OH])<-[OH2] that is used has NH₂(Ga)(Ga) and OH(Ga) in place of the named form's NH(Ga)(Ga) and OH₂(Ga), since none was found that is clearly lower by ωB97M-V. The form of [NH2][Ga]([OH])([OH])<-[OH2] that is used has NH₃(Ga) and OH(Ga) in place of the named form's NH₂(Ga) and OH₂(Ga), since none was found that is clearly lower by ωB97M-V.", "ωB97M-V": -27.1, "PBE0-D3(BJ)": -24.8, "r²SCAN-D4": -26.6, "LC-ωPBE-D3(BJ)": -26.1, "CCSD(T)": -26.8, "ωB97M-V in C-PCM": -23.4}], "agreement": {"margin": 4.0, "all methods": {"on_each_member's_sign": {"agree": 2, "disagree": 0}, "on_each_pair's_order": {"agree": 1, "disagree": 0}}, "PBE0-D3(BJ) against ωB97M-V": {"on_each_member's_sign": {"agree": 2, "disagree": 0}, "on_each_pair's_order": {"agree": 1, "disagree": 0}, "mean_difference": 3.35, "mean_absolute_difference_as_percent_of_the_mean_size": 9.4, "mean_absolute_difference_in_changes_between_members_as_percent_of_their_mean_size": 12.1}, "r²SCAN-D4 against ωB97M-V": {"on_each_member's_sign": {"agree": 2, "disagree": 0}, "on_each_pair's_order": {"agree": 1, "disagree": 0}, "mean_difference": 0.5, "mean_absolute_difference_as_percent_of_the_mean_size": 1.4, "mean_absolute_difference_in_changes_between_members_as_percent_of_their_mean_size": 0.0}, "LC-ωPBE-D3(BJ) against ωB97M-V": {"on_each_member's_sign": {"agree": 2, "disagree": 0}, "on_each_pair's_order": {"agree": 1, "disagree": 0}, "mean_difference": 2.45, "mean_absolute_difference_as_percent_of_the_mean_size": 6.8, "mean_absolute_difference_in_changes_between_members_as_percent_of_their_mean_size": 16.7}, "CCSD(T) against ωB97M-V": {"on_each_member's_sign": {"agree": 2, "disagree": 0}, "on_each_pair's_order": {"agree": 1, "disagree": 0}, "mean_difference": -0.5, "mean_absolute_difference_as_percent_of_the_mean_size": 2.2, "mean_absolute_difference_in_changes_between_members_as_percent_of_their_mean_size": 9.2}, "ωB97M-V in C-PCM against ωB97M-V": {"on_each_member's_sign": {"agree": 2, "disagree": 0}, "on_each_pair's_order": {"agree": 1, "disagree": 0}, "mean_difference": 2.0, "mean_absolute_difference_as_percent_of_the_mean_size": 5.6, "mean_absolute_difference_in_changes_between_members_as_percent_of_their_mean_size": 19.5}}}]}